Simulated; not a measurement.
{"material": "amorphous Er₀.₆Ga₀.₄O₁.₅ on GaN", "family": "amorphous insulators on GaN and silicon carbide", "design": {"channel": "GaN", "host": "Er", "guest": "Ga", "share": 0.4, "nitrogen": 0}, "what": "one periodic stack of amorphous Er₀.₆Ga₀.₄O₁.₅ and GaN(0001), with two interfaces", "formula": "Er28Ga138H18N120O78", "method": "Quenched from the melt with the learned potential PET-MAD, and partly relaxed in r²SCAN (our DFT code) with the channel's inner planes held. The barriers use this stack's line-up, HSE06 edges for the channel, and dielectric-dependent PBE0 edges for the vibrating glass. The channel is two mirrored halves, whose backs are capped with hydrogen and face each other across a gap.", "check_against_measurements": {"summary": "Barriers for holes were compared with 18 photoemission values from three groups, mostly of simple oxides on GaN. A change of insulator within one group's values was 0.63 eV off, against 1.03 eV for predicting no change, but among the metal oxides alone it was hardly better than predicting no change. Barriers for electrons failed the same check (1.6 eV off, no better than no change), and oxynitrides, the interface's own dipole and the other properties are unchecked.", "properties": {"barrier for holes": {"bar": "missed, with an error in a change of 0.63 eV, where 0.5 was allowed and predicting no change gives 1.03", "least_change_taken_as_resolved": "0.65 eV"}}, "failed": {"barrier for electrons": "an error in a change of 1.63 eV, against a bar of 0.50 and 1.60 for predicting no change"}}, "known_limit": "Against 12 measured cases on GaN and SiC, ten of this method's conduction edges were within about 0.8 eV, as often high as low. MgO's was about 3 eV too low, and that of an oxide of Al and Ti 1.5 eV too high. So a change in the barrier for electrons between insulators was no better than predicting none. Where our DFT code holds a lanthanide's 4f shell in the core, it uses pslibrary's PAW files with an added f projector. That projector was set by agreement with VASP, so a repeat in VASP isn't wholly independent.", "caveats": ["The learned potential treated Er as Y. DFT has Er with its 4f shell in the core, so the edges leave out any 4f levels.", "By our own rule, a cell is partly crystallised if its cations' strongest Bragg peak is over half a perfect crystal's. Glassy ones have 0.15 to 0.4 of it, and some lie between.", "The hybrid's gaps of these glasses can miss those of real films by about 2 eV either way. Silica's is 9.9 eV against a measured 8.9 (Afanas'ev and Stesmans, 2000), and MgO's barriers on GaN are 2.3 eV for holes and 0.1 for electrons, against a measured 1.2 and 2.8 (Supardan and colleagues, 2019)."], "quench_ps": 13.8, "partly_crystallised": false, "strongest_bragg_peak_of_the_cations": 0.176, "barriers_ev": {"electrons": 0.493, "holes": 1.785}, "r2scan_gap_at_one_k_point_ev": 2.422, "largest_force_left_ev_angstrom": 0.063, "structure_from_learned_potential": {"lattice_angstrom": [[9.567, 5.524, 0.0], [-9.567, 5.524, 0.0], [0.0, 0.0, 46.444]], "sites_fractional": [["Ga", 0.9992, 0.5038, 0.6048], ["Ga", 0.17, 0.8374, 0.6036], ["Ga", 0.0067, 0.0074, 0.6051], ["Ga", 0.167, 0.3389, 0.6036], ["Ga", 0.3363, 0.6713, 0.6047], ["Ga", 0.3366, 0.1691, 0.6018], ["Ga", 0.5004, 0.5084, 0.6045], ["Ga", 0.6684, 0.8383, 0.6029], ["Ga", 0.5059, 0.0054, 0.602], ["Ga", 0.6651, 0.34, 0.6057], ["Ga", 0.8344, 0.6742, 0.6061], ["Ga", 0.8302, 0.1683, 0.6052], ["N", 0.1672, 0.6682, 0.5909], ["N", 0.3365, 0.0014, 0.5892], ["N", 0.17, 0.1728, 0.59], ["N", 0.3333, 0.5043, 0.5898], ["N", 0.5014, 0.8364, 0.5896], ["N", 0.5012, 0.3406, 0.5905], ["N", 0.6699, 0.6724, 0.5902], ["N", 0.8374, 0.0056, 0.5909], ["N", 0.6686, 0.1754, 0.5899], ["N", 0.834, 0.5064, 0.5914], ["N", 0.0029, 0.8382, 0.5909], ["N", 0.9971, 0.3356, 0.5911], ["Ga", 0.1668, 0.6665, 0.5486], ["Ga", 0.3335, 0.9997, 0.5476], ["Ga", 0.1666, 0.1673, 0.5482], ["Ga", 0.3336, 0.5005, 0.5483], ["Ga", 0.4998, 0.8331, 0.5479], ["Ga", 0.5009, 0.3349, 0.5485], ["Ga", 0.6675, 0.6672, 0.5484], ["Ga", 0.8343, 0.0011, 0.5486], ["Ga", 0.6674, 0.1685, 0.5482], ["Ga", 0.8333, 0.501, 0.5491], ["Ga", 0.9999, 0.8337, 0.5488], ["Ga", 0.9993, 0.3335, 0.5487], ["N", 0.0, 0.5, 0.5344], ["N", 0.1667, 0.8333, 0.5344], ["N", 0.0, 0.0, 0.5344], ["N", 0.1667, 0.3333, 0.5344], ["N", 0.3333, 0.6667, 0.5344], ["N", 0.3333, 0.1667, 0.5344], ["N", 0.5, 0.5, 0.5344], ["N", 0.6667, 0.8333, 0.5344], ["N", 0.5, 0.0, 0.5344], ["N", 0.6667, 0.3333, 0.5344], ["N", 0.8333, 0.6667, 0.5344], ["N", 0.8333, 0.1667, 0.5344], ["Ga", 0.0, 0.5, 0.4923], ["Ga", 0.1667, 0.8333, 0.4923], ["Ga", 0.0, 0.0, 0.4923], ["Ga", 0.1667, 0.3333, 0.4923], ["Ga", 0.3333, 0.6667, 0.4923], ["Ga", 0.3333, 0.1667, 0.4923], ["Ga", 0.5, 0.5, 0.4923], ["Ga", 0.6667, 0.8333, 0.4923], ["Ga", 0.5, 0.0, 0.4923], ["Ga", 0.6667, 0.3333, 0.4923], ["Ga", 0.8333, 0.6667, 0.4923], ["Ga", 0.8333, 0.1667, 0.4923], ["N", 0.1667, 0.6667, 0.4785], ["N", 0.3333, 1.0, 0.4785], ["N", 0.1667, 0.1667, 0.4785], ["N", 0.3333, 0.5, 0.4785], ["N", 0.5, 0.8333, 0.4785], ["N", 0.5, 0.3333, 0.4785], ["N", 0.6667, 0.6667, 0.4785], ["N", 0.8333, 1.0, 0.4785], ["N", 0.6667, 0.1667, 0.4785], ["N", 0.8333, 0.5, 0.4785], ["N", 0.0, 0.8333, 0.4785], ["N", 1.0, 0.3333, 0.4785], ["Ga", 0.1667, 0.6667, 0.4364], ["Ga", 0.3333, 1.0, 0.4364], ["Ga", 0.1667, 0.1667, 0.4364], ["Ga", 0.3333, 0.5, 0.4364], ["Ga", 0.5, 0.8333, 0.4364], ["Ga", 0.5, 0.3333, 0.4364], ["Ga", 0.6667, 0.6667, 0.4364], ["Ga", 0.8333, 1.0, 0.4364], ["Ga", 0.6667, 0.1667, 0.4364], ["Ga", 0.8333, 0.5, 0.4364], ["Ga", 0.0, 0.8333, 0.4364], ["Ga", 1.0, 0.3333, 0.4364], ["N", 0.0, 0.5, 0.4226], ["N", 0.1667, 0.8333, 0.4226], ["N", 0.0, 0.0, 0.4226], ["N", 0.1667, 0.3333, 0.4226], ["N", 0.3333, 0.6667, 0.4226], ["N", 0.3333, 0.1667, 0.4226], ["N", 0.5, 0.5, 0.4226], ["N", 0.6667, 0.8333, 0.4226], ["N", 0.5, 0.0, 0.4226], ["N", 0.6667, 0.3333, 0.4226], ["N", 0.8333, 0.6667, 0.4226], ["N", 0.8333, 0.1667, 0.4226], ["Ga", 0.0, 0.5, 0.3804], ["Ga", 0.1667, 0.8333, 0.3804], ["Ga", 0.0, 0.0, 0.3804], ["Ga", 0.1667, 0.3333, 0.3804], ["Ga", 0.3333, 0.6667, 0.3804], ["Ga", 0.3333, 0.1667, 0.3804], ["Ga", 0.5, 0.5, 0.3804], ["Ga", 0.6667, 0.8333, 0.3804], ["Ga", 0.5, 0.0, 0.3804], ["Ga", 0.6667, 0.3333, 0.3804], ["Ga", 0.8333, 0.6667, 0.3804], ["Ga", 0.8333, 0.1667, 0.3804], ["N", 0.1667, 0.6667, 0.3667], ["N", 0.3333, 1.0, 0.3667], ["N", 0.1667, 0.1667, 0.3667], ["N", 0.3333, 0.5, 0.3667], ["N", 0.5, 0.8333, 0.3667], ["N", 0.5, 0.3333, 0.3667], ["N", 0.6667, 0.6667, 0.3667], ["N", 0.8333, 1.0, 0.3667], ["N", 0.6667, 0.1667, 0.3667], ["N", 0.8333, 0.5, 0.3667], ["N", 0.0, 0.8333, 0.3667], ["N", 1.0, 0.3333, 0.3667], ["H", 0.3333, 1.0, 0.3447], ["H", 0.1667, 0.1667, 0.3447], ["H", 0.3333, 0.5, 0.3447], ["H", 0.5, 0.8333, 0.3447], ["H", 0.6667, 0.6667, 0.3447], ["H", 0.6667, 0.1667, 0.3447], ["H", 0.8333, 0.5, 0.3447], ["H", 0.0, 0.8333, 0.3447], ["H", 1.0, 0.3333, 0.3447], ["Ga", 0.0001, 0.4993, 0.9995], ["Ga", 0.1622, 0.8322, 0.0006], ["Ga", 0.9966, 0.998, 0.0002], ["Ga", 0.1701, 0.3327, 0.0019], ["Ga", 0.3322, 0.666, 0.0002], ["Ga", 0.3291, 0.1639, 0.9984], ["Ga", 0.4988, 0.4993, 0.0024], ["Ga", 0.6695, 0.8378, 0.999], ["Ga", 0.5009, 0.001, 0.9986], ["Ga", 0.6611, 0.33, 0.9992], ["Ga", 0.827, 0.6593, 0.9994], ["Ga", 0.8359, 0.1685, 0.0003], ["N", 0.1645, 0.6657, 0.0134], ["N", 0.3324, 0.9991, 0.0128], ["N", 0.1646, 0.1628, 0.0143], ["N", 0.3325, 0.5014, 0.0149], ["N", 0.5002, 0.8342, 0.0134], ["N", 0.4957, 0.3293, 0.0141], ["N", 0.6672, 0.6693, 0.0137], ["N", 0.8332, 0.0017, 0.0141], ["N", 0.6667, 0.1663, 0.0131], ["N", 0.8315, 0.4954, 0.0133], ["N", 0.9942, 0.8289, 0.0137], ["N", 0.0018, 0.335, 0.014], ["Ga", 0.1664, 0.6663, 0.0557], ["Ga", 0.3338, 0.0004, 0.0552], ["Ga", 0.1668, 0.1658, 0.0559], ["Ga", 0.3332, 0.5005, 0.0564], ["Ga", 0.5005, 0.8338, 0.0554], ["Ga", 0.4993, 0.3321, 0.0558], ["Ga", 0.6675, 0.6679, 0.0557], ["Ga", 0.8333, 0.0001, 0.0558], ["Ga", 0.6665, 0.1666, 0.0554], ["Ga", 0.8331, 0.4993, 0.0555], ["Ga", 0.999, 0.8326, 0.0556], ["Ga", 0.0001, 0.3337, 0.0559], ["N", 0.0, 0.5, 0.0697], ["N", 0.1667, 0.8333, 0.0697], ["N", 0.0, 0.0, 0.0697], ["N", 0.1667, 0.3333, 0.0697], ["N", 0.3333, 0.6667, 0.0697], ["N", 0.3333, 0.1667, 0.0697], ["N", 0.5, 0.5, 0.0697], ["N", 0.6667, 0.8333, 0.0697], ["N", 0.5, 0.0, 0.0697], ["N", 0.6667, 0.3333, 0.0697], ["N", 0.8333, 0.6667, 0.0697], ["N", 0.8333, 0.1667, 0.0697], ["Ga", 0.0, 0.5, 0.1118], ["Ga", 0.1667, 0.8333, 0.1118], ["Ga", 0.0, 0.0, 0.1118], ["Ga", 0.1667, 0.3333, 0.1118], ["Ga", 0.3333, 0.6667, 0.1118], ["Ga", 0.3333, 0.1667, 0.1118], ["Ga", 0.5, 0.5, 0.1118], ["Ga", 0.6667, 0.8333, 0.1118], ["Ga", 0.5, 0.0, 0.1118], ["Ga", 0.6667, 0.3333, 0.1118], ["Ga", 0.8333, 0.6667, 0.1118], ["Ga", 0.8333, 0.1667, 0.1118], ["N", 0.1667, 0.6667, 0.1256], ["N", 0.3333, 1.0, 0.1256], ["N", 0.1667, 0.1667, 0.1256], ["N", 0.3333, 0.5, 0.1256], ["N", 0.5, 0.8333, 0.1256], ["N", 0.5, 0.3333, 0.1256], ["N", 0.6667, 0.6667, 0.1256], ["N", 0.8333, 1.0, 0.1256], ["N", 0.6667, 0.1667, 0.1256], ["N", 0.8333, 0.5, 0.1256], ["N", 0.0, 0.8333, 0.1256], ["N", 1.0, 0.3333, 0.1256], ["Ga", 0.1667, 0.6667, 0.1678], ["Ga", 0.3333, 1.0, 0.1678], ["Ga", 0.1667, 0.1667, 0.1678], ["Ga", 0.3333, 0.5, 0.1678], ["Ga", 0.5, 0.8333, 0.1678], ["Ga", 0.5, 0.3333, 0.1678], ["Ga", 0.6667, 0.6667, 0.1678], ["Ga", 0.8333, 1.0, 0.1678], ["Ga", 0.6667, 0.1667, 0.1678], ["Ga", 0.8333, 0.5, 0.1678], ["Ga", 0.0, 0.8333, 0.1678], ["Ga", 1.0, 0.3333, 0.1678], ["N", 0.0, 0.5, 0.1815], ["N", 0.1667, 0.8333, 0.1815], ["N", 0.0, 0.0, 0.1815], ["N", 0.1667, 0.3333, 0.1815], ["N", 0.3333, 0.6667, 0.1815], ["N", 0.3333, 0.1667, 0.1815], ["N", 0.5, 0.5, 0.1815], ["N", 0.6667, 0.8333, 0.1815], ["N", 0.5, 0.0, 0.1815], ["N", 0.6667, 0.3333, 0.1815], ["N", 0.8333, 0.6667, 0.1815], ["N", 0.8333, 0.1667, 0.1815], ["Ga", 0.0, 0.5, 0.2237], ["Ga", 0.1667, 0.8333, 0.2237], ["Ga", 0.0, 0.0, 0.2237], ["Ga", 0.1667, 0.3333, 0.2237], ["Ga", 0.3333, 0.6667, 0.2237], ["Ga", 0.3333, 0.1667, 0.2237], ["Ga", 0.5, 0.5, 0.2237], ["Ga", 0.6667, 0.8333, 0.2237], ["Ga", 0.5, 0.0, 0.2237], ["Ga", 0.6667, 0.3333, 0.2237], ["Ga", 0.8333, 0.6667, 0.2237], ["Ga", 0.8333, 0.1667, 0.2237], ["N", 0.1667, 0.6667, 0.2375], ["N", 0.3333, 1.0, 0.2375], ["N", 0.1667, 0.1667, 0.2375], ["N", 0.3333, 0.5, 0.2375], ["N", 0.5, 0.8333, 0.2375], ["N", 0.5, 0.3333, 0.2375], ["N", 0.6667, 0.6667, 0.2375], ["N", 0.8333, 1.0, 0.2375], ["N", 0.6667, 0.1667, 0.2375], ["N", 0.8333, 0.5, 0.2375], ["N", 0.0, 0.8333, 0.2375], ["N", 1.0, 0.3333, 0.2375], ["H", 0.3333, 1.0, 0.2594], ["H", 0.1667, 0.1667, 0.2594], ["H", 0.3333, 0.5, 0.2594], ["H", 0.5, 0.8333, 0.2594], ["H", 0.6667, 0.6667, 0.2594], ["H", 0.6667, 0.1667, 0.2594], ["H", 0.8333, 0.5, 0.2594], ["H", 0.0, 0.8333, 0.2594], ["H", 1.0, 0.3333, 0.2594], ["Er", 0.6889, 0.0324, 0.9311], ["Er", 0.3506, 0.8286, 0.7212], ["O", 0.0781, 0.9652, 0.9], ["O", 0.0811, 0.1336, 0.7062], ["O", 0.8565, 0.182, 0.9601], ["O", 0.3918, 0.9333, 0.8109], ["O", 0.1665, 0.3252, 0.9623], ["Ga", 0.9826, 0.2143, 0.7215], ["O", 0.2601, 0.602, 0.8864], ["O", 0.7822, 0.0262, 0.6947], ["Er", 0.1439, 0.7947, 0.8033], ["Er", 0.9794, 0.8111, 0.9368], ["O", 0.6436, 0.418, 0.8455], ["O", 0.365, 0.5329, 0.6925], ["O", 0.1479, 0.6306, 0.8287], ["O", 0.9557, 0.3677, 0.7961], ["O", 0.3833, 0.3956, 0.7518], ["O", 0.6761, 0.8554, 0.9592], ["O", 0.5104, 0.54, 0.6433], ["Ga", 0.6805, 0.3119, 0.8747], ["O", 0.1501, 0.6548, 0.7031], ["Er", 0.1797, 0.5088, 0.6717], ["O", 0.7631, 0.2525, 0.9057], ["O", 0.3148, 0.1685, 0.9586], ["O", 0.9268, 0.688, 0.8258], ["O", 0.9919, 0.9859, 0.9606], ["Ga", 0.1703, 0.0893, 0.8073], ["O", 0.8177, 0.7965, 0.7487], ["O", 0.5567, 0.2566, 0.7417], ["Ga", 0.6466, 0.9908, 0.6646], ["Er", 0.8171, 0.4632, 0.9328], ["O", 0.1903, 0.8441, 0.6437], ["O", 0.9973, 0.5067, 0.646], ["O", 0.522, 0.1351, 0.8648], ["O", 0.0627, 0.2935, 0.9097], ["O", 0.9991, 0.482, 0.9579], ["Er", 0.8986, 0.2195, 0.874], ["O", 0.52, 0.8455, 0.8471], ["O", 0.7906, 0.999, 0.8905], ["O", 0.8709, 0.9391, 0.8305], ["Ga", 0.0208, 0.3351, 0.9466], ["O", 0.2857, 0.5156, 0.7969], ["O", 0.5107, 0.011, 0.6424], ["O", 0.3441, 0.6698, 0.6443], ["O", 0.2171, 0.7231, 0.7652], ["Ga", 0.4925, 0.378, 0.8212], ["O", 0.1641, 0.3439, 0.6433], ["O", 0.8833, 0.082, 0.7502], ["Er", 0.0446, 0.5287, 0.7423], ["O", 0.8284, 0.5243, 0.6973], ["O", 0.9753, 0.3548, 0.7015], ["O", 0.3357, 0.1458, 0.6411], ["Er", 0.2105, 0.2073, 0.6668], ["O", 0.6485, 0.4267, 0.9], ["O", 0.6444, 0.3317, 0.9597], ["Ga", 0.712, 0.9024, 0.8558], ["O", 0.3363, 0.6754, 0.9603], ["Ga", 0.4578, 0.5521, 0.7255], ["Er", 0.8204, 0.3362, 0.6699], ["Er", 0.2916, 0.0532, 0.8762], ["O", 0.0249, 0.0238, 0.6445], ["O", 0.9672, 0.8137, 0.7046], ["Er", 0.674, 0.8889, 0.7341], ["O", 0.8894, 0.5827, 0.7606], ["O", 0.2724, 0.849, 0.8872], ["O", 0.504, 0.0022, 0.9585], ["Er", 0.8646, 0.116, 0.7968], ["Ga", 0.3514, 0.0008, 0.6564], ["O", 0.6676, 0.3625, 0.6453], ["Ga", 0.8268, 0.6476, 0.7285], ["Ga", 0.1216, 0.4564, 0.8173], ["O", 0.107, 0.2032, 0.7938], ["O", 0.1507, 0.8253, 0.9605], ["Ga", 0.5585, 0.4089, 0.7571], ["O", 0.8434, 0.6976, 0.6459], ["O", 0.5142, 0.9525, 0.7534], ["Er", 0.1372, 0.1485, 0.9327], ["Er", 0.5095, 0.6736, 0.9382], ["O", 0.3584, 0.0079, 0.6956], ["Ga", 0.562, 0.0556, 0.833], ["Er", 0.8041, 0.7665, 0.7952], ["Er", 0.4645, 0.0958, 0.7757], ["O", 0.097, 0.3486, 0.8494], ["O", 0.643, 0.2084, 0.8049], ["Er", 0.9418, 0.8313, 0.8626], ["O", 0.9475, 0.6612, 0.8994], ["O", 0.8225, 0.6341, 0.9596], ["Er", 0.808, 0.4407, 0.8113], ["O", 0.6622, 0.8506, 0.6431], ["O", 0.6713, 0.8664, 0.7882], ["Ga", 0.3978, 0.7837, 0.8776], ["O", 0.508, 0.8493, 0.6901], ["O", 0.8682, 0.4011, 0.8576], ["O", 0.3099, 0.2373, 0.8991], ["O", 0.7095, 0.7217, 0.8646], ["Er", 0.0443, 0.9764, 0.7395], ["O", 0.4333, 0.4591, 0.8474], ["O", 0.6246, 0.5356, 0.7278], ["Er", 0.0675, 0.5982, 0.872], ["Er", 0.8506, 0.8844, 0.6718], ["Ga", 0.2284, 0.3649, 0.7723], ["Er", 0.0142, 0.6975, 0.6715], ["Er", 0.4351, 0.7618, 0.7888], ["O", 0.0516, 0.9243, 0.7858], ["Er", 0.6164, 0.488, 0.6758], ["O", 0.4141, 0.2992, 0.6924], ["O", 0.626, 0.4893, 0.7925], ["O", 0.1138, 0.3709, 0.7452], ["Ga", 0.3952, 0.1662, 0.7173], ["Ga", 0.5955, 0.5336, 0.8733], ["O", 0.3667, 0.2095, 0.8049], ["Er", 0.2721, 0.4101, 0.8804], ["O", 0.158, 0.9793, 0.8389], ["O", 0.5011, 0.8412, 0.9111], ["O", 0.4941, 0.5033, 0.9634], ["O", 0.2744, 0.0549, 0.7465], ["Er", 0.4799, 0.3471, 0.9349], ["O", 0.4611, 0.6967, 0.7447], ["O", 0.7448, 0.086, 0.8385], ["O", 0.7941, 0.1584, 0.6445], ["Er", 0.3247, 0.8385, 0.9374], ["O", 0.6505, 0.7098, 0.6914], ["O", 0.479, 0.5276, 0.904], ["Ga", 0.5022, 0.69, 0.6659]]}, "structure_after_r2scan": {"lattice_angstrom": [[9.567, 5.524, 0.0], [-9.567, 5.524, 0.0], [0.0, 0.0, 46.444]], "sites_fractional": [["Ga", 0.9985, 0.5016, 0.6046], ["Ga", 0.1679, 0.835, 0.6036], ["Ga", 0.0044, 0.005, 0.6058], ["Ga", 0.1668, 0.3363, 0.6044], ["Ga", 0.3349, 0.6688, 0.6054], ["Ga", 0.3341, 0.1668, 0.6026], ["Ga", 0.4999, 0.5062, 0.6046], ["Ga", 0.6675, 0.8361, 0.6033], ["Ga", 0.5048, 0.0036, 0.6026], ["Ga", 0.6632, 0.3383, 0.606], ["Ga", 0.8347, 0.6732, 0.606], ["Ga", 0.8284, 0.1662, 0.6058], ["N", 0.1666, 0.6664, 0.5911], ["N", 0.3355, 1.0, 0.5897], ["N", 0.1681, 0.1704, 0.5904], ["N", 0.3322, 0.5024, 0.5903], ["N", 0.5002, 0.8344, 0.5901], ["N", 0.499, 0.3377, 0.5908], ["N", 0.6693, 0.6709, 0.5904], ["N", 0.8358, 0.0041, 0.5913], ["N", 0.6674, 0.1737, 0.5904], ["N", 0.8331, 0.5044, 0.5916], ["N", 0.0026, 0.8379, 0.5908], ["N", 0.9968, 0.3334, 0.5917], ["Ga", 0.1669, 0.6663, 0.5487], ["Ga", 0.3336, 0.9997, 0.5479], ["Ga", 0.1664, 0.167, 0.5484], ["Ga", 0.3333, 0.5003, 0.5485], ["Ga", 0.4997, 0.8329, 0.5482], ["Ga", 0.5005, 0.3344, 0.5486], ["Ga", 0.6675, 0.6671, 0.5485], ["Ga", 0.8342, 0.001, 0.5488], ["Ga", 0.6673, 0.1684, 0.5484], ["Ga", 0.8331, 0.5008, 0.5491], ["Ga", 0.9999, 0.8339, 0.5488], ["Ga", 0.9993, 0.333, 0.5489], ["N", 0.0, 0.5, 0.5344], ["N", 0.1667, 0.8333, 0.5344], ["N", 0.0, 0.0, 0.5344], ["N", 0.1667, 0.3333, 0.5344], ["N", 0.3333, 0.6667, 0.5344], ["N", 0.3333, 0.1667, 0.5344], ["N", 0.5, 0.5, 0.5344], ["N", 0.6667, 0.8333, 0.5344], ["N", 0.5, 0.0, 0.5344], ["N", 0.6667, 0.3333, 0.5344], ["N", 0.8333, 0.6667, 0.5344], ["N", 0.8333, 0.1667, 0.5344], ["Ga", 0.0, 0.5, 0.4923], ["Ga", 0.1667, 0.8333, 0.4923], ["Ga", 0.0, 0.0, 0.4923], ["Ga", 0.1667, 0.3333, 0.4923], ["Ga", 0.3333, 0.6667, 0.4923], ["Ga", 0.3333, 0.1667, 0.4923], ["Ga", 0.5, 0.5, 0.4923], ["Ga", 0.6667, 0.8333, 0.4923], ["Ga", 0.5, 0.0, 0.4923], ["Ga", 0.6667, 0.3333, 0.4923], ["Ga", 0.8333, 0.6667, 0.4923], ["Ga", 0.8333, 0.1667, 0.4923], ["N", 0.1667, 0.6667, 0.4785], ["N", 0.3333, 1.0, 0.4785], ["N", 0.1667, 0.1667, 0.4785], ["N", 0.3333, 0.5, 0.4785], ["N", 0.5, 0.8333, 0.4785], ["N", 0.5, 0.3333, 0.4785], ["N", 0.6667, 0.6667, 0.4785], ["N", 0.8333, 1.0, 0.4785], ["N", 0.6667, 0.1667, 0.4785], ["N", 0.8333, 0.5, 0.4785], ["N", 0.0, 0.8333, 0.4785], ["N", 1.0, 0.3333, 0.4785], ["Ga", 0.1667, 0.6667, 0.4364], ["Ga", 0.3333, 1.0, 0.4364], ["Ga", 0.1667, 0.1667, 0.4364], ["Ga", 0.3333, 0.5, 0.4364], ["Ga", 0.5, 0.8333, 0.4364], ["Ga", 0.5, 0.3333, 0.4364], ["Ga", 0.6667, 0.6667, 0.4364], ["Ga", 0.8333, 1.0, 0.4364], ["Ga", 0.6667, 0.1667, 0.4364], ["Ga", 0.8333, 0.5, 0.4364], ["Ga", 0.0, 0.8333, 0.4364], ["Ga", 1.0, 0.3333, 0.4364], ["N", 0.0, 0.5, 0.4226], ["N", 0.1667, 0.8333, 0.4226], ["N", 0.0, 0.0, 0.4226], ["N", 0.1667, 0.3333, 0.4226], ["N", 0.3333, 0.6667, 0.4226], ["N", 0.3333, 0.1667, 0.4226], ["N", 0.5, 0.5, 0.4226], ["N", 0.6667, 0.8333, 0.4226], ["N", 0.5, 0.0, 0.4226], ["N", 0.6667, 0.3333, 0.4226], ["N", 0.8333, 0.6667, 0.4226], ["N", 0.8333, 0.1667, 0.4226], ["Ga", 0.0, 0.5, 0.3804], ["Ga", 0.1667, 0.8333, 0.3804], ["Ga", 0.0, 0.0, 0.3804], ["Ga", 0.1667, 0.3333, 0.3804], ["Ga", 0.3333, 0.6667, 0.3804], ["Ga", 0.3333, 0.1667, 0.3804], ["Ga", 0.5, 0.5, 0.3804], ["Ga", 0.6667, 0.8333, 0.3804], ["Ga", 0.5, 0.0, 0.3804], ["Ga", 0.6667, 0.3333, 0.3804], ["Ga", 0.8333, 0.6667, 0.3804], ["Ga", 0.8333, 0.1667, 0.3804], ["N", 0.1667, 0.6667, 0.3667], ["N", 0.3333, 1.0, 0.3667], ["N", 0.1667, 0.1667, 0.3667], ["N", 0.3333, 0.5, 0.3667], ["N", 0.5, 0.8333, 0.3667], ["N", 0.5, 0.3333, 0.3667], ["N", 0.6667, 0.6667, 0.3667], ["N", 0.8333, 1.0, 0.3667], ["N", 0.6667, 0.1667, 0.3667], ["N", 0.8333, 0.5, 0.3667], ["N", 0.0, 0.8333, 0.3667], ["N", 1.0, 0.3333, 0.3667], ["H", 0.3333, 1.0, 0.3447], ["H", 0.1667, 0.1667, 0.3447], ["H", 0.3333, 0.5, 0.3447], ["H", 0.5, 0.8333, 0.3447], ["H", 0.6667, 0.6667, 0.3447], ["H", 0.6667, 0.1667, 0.3447], ["H", 0.8333, 0.5, 0.3447], ["H", 0.0, 0.8333, 0.3447], ["H", 1.0, 0.3333, 0.3447], ["Ga", 0.0, 0.4964, 0.999], ["Ga", 0.1641, 0.8302, 0.0001], ["Ga", 0.9975, 0.9945, 0.9991], ["Ga", 0.1703, 0.3297, 0.0013], ["Ga", 0.3335, 0.6644, 0.0001], ["Ga", 0.329, 0.1621, 0.9981], ["Ga", 0.4996, 0.4975, 0.002], ["Ga", 0.6696, 0.8353, 0.9989], ["Ga", 0.5027, 0.9999, 0.9985], ["Ga", 0.6614, 0.3288, 0.9988], ["Ga", 0.8291, 0.6585, 0.9984], ["Ga", 0.8365, 0.1659, 0.0003], ["N", 0.165, 0.6631, 0.0131], ["N", 0.3337, 0.9979, 0.0125], ["N", 0.1644, 0.1601, 0.0139], ["N", 0.3328, 0.4989, 0.0145], ["N", 0.5011, 0.8328, 0.0134], ["N", 0.4959, 0.3274, 0.0138], ["N", 0.6687, 0.6673, 0.0133], ["N", 0.8347, 0.9992, 0.0137], ["N", 0.6682, 0.1656, 0.0129], ["N", 0.8322, 0.4942, 0.0128], ["N", 0.996, 0.8269, 0.0132], ["N", 0.0027, 0.333, 0.0137], ["Ga", 0.1663, 0.666, 0.0555], ["Ga", 0.3339, 0.0003, 0.0551], ["Ga", 0.1665, 0.1653, 0.0557], ["Ga", 0.3331, 0.5002, 0.0562], ["Ga", 0.5005, 0.8337, 0.0554], ["Ga", 0.4992, 0.3318, 0.0557], ["Ga", 0.6678, 0.6676, 0.0555], ["Ga", 0.8336, 0.9997, 0.0557], ["Ga", 0.6666, 0.1665, 0.0553], ["Ga", 0.8332, 0.4993, 0.0552], ["Ga", 0.9991, 0.8324, 0.0554], ["Ga", 0.0003, 0.3336, 0.0558], ["N", 0.0, 0.5, 0.0697], ["N", 0.1667, 0.8333, 0.0697], ["N", 0.0, 0.0, 0.0697], ["N", 0.1667, 0.3333, 0.0697], ["N", 0.3333, 0.6667, 0.0697], ["N", 0.3333, 0.1667, 0.0697], ["N", 0.5, 0.5, 0.0697], ["N", 0.6667, 0.8333, 0.0697], ["N", 0.5, 0.0, 0.0697], ["N", 0.6667, 0.3333, 0.0697], ["N", 0.8333, 0.6667, 0.0697], ["N", 0.8333, 0.1667, 0.0697], ["Ga", 0.0, 0.5, 0.1118], ["Ga", 0.1667, 0.8333, 0.1118], ["Ga", 0.0, 0.0, 0.1118], ["Ga", 0.1667, 0.3333, 0.1118], ["Ga", 0.3333, 0.6667, 0.1118], ["Ga", 0.3333, 0.1667, 0.1118], ["Ga", 0.5, 0.5, 0.1118], ["Ga", 0.6667, 0.8333, 0.1118], ["Ga", 0.5, 0.0, 0.1118], ["Ga", 0.6667, 0.3333, 0.1118], ["Ga", 0.8333, 0.6667, 0.1118], ["Ga", 0.8333, 0.1667, 0.1118], ["N", 0.1667, 0.6667, 0.1256], ["N", 0.3333, 1.0, 0.1256], ["N", 0.1667, 0.1667, 0.1256], ["N", 0.3333, 0.5, 0.1256], ["N", 0.5, 0.8333, 0.1256], ["N", 0.5, 0.3333, 0.1256], ["N", 0.6667, 0.6667, 0.1256], ["N", 0.8333, 1.0, 0.1256], ["N", 0.6667, 0.1667, 0.1256], ["N", 0.8333, 0.5, 0.1256], ["N", 0.0, 0.8333, 0.1256], ["N", 1.0, 0.3333, 0.1256], ["Ga", 0.1667, 0.6667, 0.1678], ["Ga", 0.3333, 1.0, 0.1678], ["Ga", 0.1667, 0.1667, 0.1678], ["Ga", 0.3333, 0.5, 0.1678], ["Ga", 0.5, 0.8333, 0.1678], ["Ga", 0.5, 0.3333, 0.1678], ["Ga", 0.6667, 0.6667, 0.1678], ["Ga", 0.8333, 1.0, 0.1678], ["Ga", 0.6667, 0.1667, 0.1678], ["Ga", 0.8333, 0.5, 0.1678], ["Ga", 0.0, 0.8333, 0.1678], ["Ga", 1.0, 0.3333, 0.1678], ["N", 0.0, 0.5, 0.1815], ["N", 0.1667, 0.8333, 0.1815], ["N", 0.0, 0.0, 0.1815], ["N", 0.1667, 0.3333, 0.1815], ["N", 0.3333, 0.6667, 0.1815], ["N", 0.3333, 0.1667, 0.1815], ["N", 0.5, 0.5, 0.1815], ["N", 0.6667, 0.8333, 0.1815], ["N", 0.5, 0.0, 0.1815], ["N", 0.6667, 0.3333, 0.1815], ["N", 0.8333, 0.6667, 0.1815], ["N", 0.8333, 0.1667, 0.1815], ["Ga", 0.0, 0.5, 0.2237], ["Ga", 0.1667, 0.8333, 0.2237], ["Ga", 0.0, 0.0, 0.2237], ["Ga", 0.1667, 0.3333, 0.2237], ["Ga", 0.3333, 0.6667, 0.2237], ["Ga", 0.3333, 0.1667, 0.2237], ["Ga", 0.5, 0.5, 0.2237], ["Ga", 0.6667, 0.8333, 0.2237], ["Ga", 0.5, 0.0, 0.2237], ["Ga", 0.6667, 0.3333, 0.2237], ["Ga", 0.8333, 0.6667, 0.2237], ["Ga", 0.8333, 0.1667, 0.2237], ["N", 0.1667, 0.6667, 0.2375], ["N", 0.3333, 1.0, 0.2375], ["N", 0.1667, 0.1667, 0.2375], ["N", 0.3333, 0.5, 0.2375], ["N", 0.5, 0.8333, 0.2375], ["N", 0.5, 0.3333, 0.2375], ["N", 0.6667, 0.6667, 0.2375], ["N", 0.8333, 1.0, 0.2375], ["N", 0.6667, 0.1667, 0.2375], ["N", 0.8333, 0.5, 0.2375], ["N", 0.0, 0.8333, 0.2375], ["N", 1.0, 0.3333, 0.2375], ["H", 0.3333, 1.0, 0.2594], ["H", 0.1667, 0.1667, 0.2594], ["H", 0.3333, 0.5, 0.2594], ["H", 0.5, 0.8333, 0.2594], ["H", 0.6667, 0.6667, 0.2594], ["H", 0.6667, 0.1667, 0.2594], ["H", 0.8333, 0.5, 0.2594], ["H", 0.0, 0.8333, 0.2594], ["H", 1.0, 0.3333, 0.2594], ["Er", 0.6927, 0.0245, 0.9315], ["Er", 0.3459, 0.817, 0.721], ["O", 0.079, 0.9544, 0.8987], ["O", 0.0705, 0.1177, 0.709], ["O", 0.8563, 0.1731, 0.9601], ["O", 0.3948, 0.9229, 0.8105], ["O", 0.1632, 0.3152, 0.9616], ["Ga", 0.9536, 0.1895, 0.7199], ["O", 0.2702, 0.6023, 0.8879], ["O", 0.7853, 0.018, 0.6956], ["Er", 0.1433, 0.7919, 0.8034], ["Er", 0.9919, 0.8052, 0.9355], ["O", 0.6362, 0.4084, 0.8456], ["O", 0.3599, 0.5192, 0.692], ["O", 0.1523, 0.6418, 0.8319], ["O", 0.9612, 0.3932, 0.796], ["O", 0.3689, 0.3837, 0.7531], ["O", 0.6747, 0.8496, 0.959], ["O", 0.5117, 0.5356, 0.6434], ["Ga", 0.6778, 0.3033, 0.8745], ["O", 0.1453, 0.6433, 0.7035], ["Er", 0.1749, 0.4988, 0.6723], ["O", 0.7682, 0.2501, 0.9055], ["O", 0.3132, 0.1661, 0.9581], ["O", 0.9185, 0.676, 0.8226], ["O", 0.997, 0.9757, 0.9594], ["Ga", 0.158, 0.0805, 0.808], ["O", 0.8212, 0.7999, 0.7464], ["O", 0.5481, 0.2445, 0.7424], ["Ga", 0.6477, 0.9866, 0.6652], ["Er", 0.8153, 0.4592, 0.9327], ["O", 0.1841, 0.8367, 0.6439], ["O", 0.996, 0.501, 0.6463], ["O", 0.524, 0.1269, 0.8632], ["O", 0.0627, 0.2876, 0.909], ["O", 0.9928, 0.4717, 0.9574], ["Er", 0.8957, 0.2149, 0.8742], ["O", 0.5312, 0.849, 0.8491], ["O", 0.7949, 0.0013, 0.8914], ["O", 0.8607, 0.9042, 0.8328], ["Ga", 0.0178, 0.3265, 0.946], ["O", 0.2785, 0.5128, 0.7962], ["O", 0.5066, 0.0042, 0.6431], ["O", 0.3388, 0.6604, 0.6451], ["O", 0.2051, 0.7128, 0.7657], ["Ga", 0.4819, 0.3664, 0.8219], ["O", 0.1642, 0.3359, 0.6444], ["O", 0.8424, 0.0861, 0.7514], ["Er", 0.04, 0.5232, 0.7433], ["O", 0.8149, 0.5162, 0.6957], ["O", 0.9706, 0.3432, 0.6998], ["O", 0.3237, 0.1376, 0.6421], ["Er", 0.1964, 0.1929, 0.6684], ["O", 0.6444, 0.4153, 0.9004], ["O", 0.6432, 0.3316, 0.9593], ["Ga", 0.7211, 0.8953, 0.8577], ["O", 0.3415, 0.6737, 0.9601], ["Ga", 0.442, 0.5372, 0.7264], ["Er", 0.8192, 0.3379, 0.6694], ["Er", 0.2884, 0.0449, 0.8755], ["O", 0.0163, 0.0192, 0.6455], ["O", 0.9685, 0.8039, 0.7033], ["Er", 0.6662, 0.8786, 0.7351], ["O", 0.8819, 0.5754, 0.7582], ["O", 0.2867, 0.8575, 0.8895], ["O", 0.5098, 0.0008, 0.9583], ["Er", 0.8575, 0.1618, 0.7942], ["Ga", 0.3459, 0.9937, 0.6563], ["O", 0.6614, 0.3578, 0.6457], ["Ga", 0.8156, 0.6386, 0.7272], ["Ga", 0.1249, 0.4704, 0.8182], ["O", 0.0945, 0.2, 0.7971], ["O", 0.1589, 0.8215, 0.96], ["Ga", 0.5452, 0.3954, 0.7573], ["O", 0.8509, 0.6994, 0.6455], ["O", 0.5036, 0.938, 0.7537], ["Er", 0.1365, 0.1406, 0.9318], ["Er", 0.5103, 0.6689, 0.9381], ["O", 0.3524, 0.9937, 0.6956], ["Ga", 0.5691, 0.04, 0.8333], ["Er", 0.8085, 0.7727, 0.7938], ["Er", 0.466, 0.0845, 0.7764], ["O", 0.0969, 0.3731, 0.8522], ["O", 0.6601, 0.1907, 0.8019], ["Er", 0.9401, 0.806, 0.8625], ["O", 0.9553, 0.6469, 0.899], ["O", 0.8309, 0.6342, 0.9585], ["Er", 0.8017, 0.4472, 0.812], ["O", 0.6625, 0.8466, 0.6437], ["O", 0.6473, 0.8251, 0.7863], ["Ga", 0.4032, 0.7852, 0.8787], ["O", 0.5107, 0.8443, 0.691], ["O", 0.8602, 0.3915, 0.8563], ["O", 0.3064, 0.2283, 0.8986], ["O", 0.7147, 0.7129, 0.8713], ["Er", 0.0516, 0.9568, 0.7379], ["O", 0.4279, 0.4519, 0.8482], ["O", 0.6114, 0.5261, 0.7288], ["Er", 0.0686, 0.5705, 0.8735], ["Er", 0.8455, 0.8693, 0.6723], ["Ga", 0.2114, 0.354, 0.7729], ["Er", 0.0117, 0.688, 0.6712], ["Er", 0.4277, 0.7516, 0.787], ["O", 0.0479, 0.9208, 0.7851], ["Er", 0.6011, 0.472, 0.6766], ["O", 0.4025, 0.2832, 0.6936], ["O", 0.6157, 0.468, 0.7927], ["O", 0.0881, 0.3511, 0.7469], ["Ga", 0.3906, 0.1505, 0.7177], ["Ga", 0.5912, 0.5235, 0.8747], ["O", 0.358, 0.1954, 0.8056], ["Er", 0.2721, 0.4065, 0.8817], ["O", 0.1534, 0.9644, 0.8385], ["O", 0.5084, 0.8377, 0.9119], ["O", 0.4959, 0.5003, 0.963], ["O", 0.2742, 0.0329, 0.747], ["Er", 0.4772, 0.3425, 0.935], ["O", 0.4433, 0.6867, 0.7427], ["O", 0.7601, 0.0818, 0.8377], ["O", 0.7895, 0.1567, 0.6454], ["Er", 0.3343, 0.8382, 0.9376], ["O", 0.6497, 0.6974, 0.6907], ["O", 0.4717, 0.5149, 0.9052], ["Ga", 0.5001, 0.6824, 0.6664]]}, "definitions": "The barrier for holes is the channel's valence edge less the insulator's, and that for electrons is the insulator's conduction edge less the channel's. By our own rule, the glass's valence edge passes over one filled level for every 20 anions, which in oxides usually puts it 0.2 to 0.7 eV under the highest, and with nitrogen can put it further. Its conduction edge passes over up to as many empty levels that are spread over fewer than ten atoms.", "run_times": ["r²SCAN and HSE06 on the channel's crystal in our DFT code (4 atoms): 11 s on 16 vCPUs (Intel Xeon).", "melt, quench and vibrations of the glass with PET-MAD, 6 runs (105 atoms): 1,356 to 2,950 s each on 4 vCPUs (AMD EPYC, Intel Xeon).", "r²SCAN relaxation of the glass in our DFT code, 6 runs (105 atoms): 217 to 968 s each on 16 vCPUs (AMD EPYC).", "levels of the glass in our DFT code, once with HSE06 and twice with dielectric-dependent PBE0, 6 runs (105 atoms): 283 to 918 s each on 16 vCPUs (AMD EPYC, Intel Xeon).", "melt and quench of the insulator on the channel with PET-MAD, 10 runs (292 atoms): 757 to 2,540 s each on 16 vCPUs (AMD EPYC, Intel Xeon).", "r²SCAN relaxation of the stack in our DFT code, 10 runs (382 atoms): 482 to 837 s each on 16 vCPUs (AMD EPYC, Intel Xeon)."]}